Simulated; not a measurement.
{"formula": "PdVS2", "space_group": "R-3m", "property": "magnetocrystalline anisotropy and orbital moments", "method": {"name": "r²SCAN with spin–orbit coupling, in the projected form, by second variation, summed by tetrahedra", "program": "dft", "known_error": "On 20 ferromagnetic metals in our tests, given their measured structures and orders, it had the measured easy direction for 16 and the anisotropy constant within a factor of two for 10, but another order can reverse its sign. r²SCAN has no unique form for spins that can tilt. On 60 random magnets with small cells, in the DFT code but with smearing, older PAW data and coarser k-meshes, the spin–orbit part in its multicollinear form, which we trust less, differed from the projected form's by a median of 21%, and had the other sign for 6. In the projected form, second variation came within 10% of self-consistent runs for 56 of the 58 of those that had both."}, "notes": ["The anisotropy is for 0 K, and includes the dipolar energy. We haven't tested the orbital moments against measurements.", "The remaining notes are on the crystal's structure and ground state.", "A non-collinear magnetic order, of which none was calculated, may be lower.", "Without a U, r²SCAN can turn an insulating sulfide or selenide with moments into a metal, as r²SCAN did GaV₄S₈ in our tests, though most such metals had no gap in HSE06 either.", "r²SCAN can give a metal moments that are too large, or that the real one lacks, and can choose the wrong order."], "caution": "The crystal's structure or ground state is in some doubt; see the notes after the results.", "values": {"anisotropy_constant_MJ_per_m3": 0.036, "anisotropy_energy_meV_per_magnetic_atom": 0.015, "easy_axis": "[0.50 1 −0.32]", "hard_axis": "[0.50 1 0.05]", "direction_is_clear_of_the_k_point_error": true, "orbital_moments_μB": {"spins along [0.50 1 −0.32]": {"Pd": 0.003, "V": -0.017}, "spins along a": {"Pd": 0.003, "V": -0.008}}}, "structure": {"cell": {"a": 3.187, "c": 22.424}, "sites": [["Pd", "3a", 0, 0, 0], ["V", "3b", 0, 0, 0.5], ["S", "6c", 0, 0, 0.1019]], "relaxed_in": "r²SCAN", "starting_structure": "a calculated one from the Alexandria database"}, "ground_state": {"method": "r²SCAN", "program": "dft", "energy_above_hull_meV_per_atom": 137, "magnetic_order": "antiferromagnetic"}, "notes_on_the_results": {"notes": ["In the calculated order, spins are opposed in 2/3 of the V–V pairs at 3.19 Å. The real crystal's pattern can be another.", "Spin–orbit coupling is added to the collinear state by second variation. In r²SCAN the spin moments within atomic spheres are Pd ±0.03, V ±0.94 μB.", "The easiest direction is [0.50 1 −0.32]. Spins along a cost 0.0147 meV per magnetic atom more, and along [0.50 1 0.05], the hardest, 0.0709. The barrier between the first two is K = 0.0359 MJ/m³, to within about 0.0091 from the k-points and how they are summed. The order has less symmetry than the crystal, and this is for the domain whose spins are reversed by the shortest step along [110] and kept by that along a.", "In meV per magnetic atom, the energy along a less that along [0.50 1 −0.32] is made of +0.0215 from spin–orbit coupling in second variation with smearing, −0.0043 from removing the smearing and −0.0025 from the dipolar fields between the atoms (without a sample's shape). Half the change in each element's spin–orbit energy is Pd −0.0077, V +0.0305, S +0.0008. That splits what two elements cause together equally between them, and would add up to the first part if second order were exact.", "Orbital moments are means over a site's atoms, projected on orthogonalised (Löwdin) atomic orbitals, in second variation, and positive where parallel to the atom's spin.", "The dipolar part is summed over the spin density of the run without spin–orbit coupling. It leaves out each atom's field on itself, taking an atom to be all the points that lie nearest to it.", "In its projected form, r²SCAN sees the spin density only along the direction that is being tested, so a tilt of the spins away from that direction has no exchange field.", "The finest k-mesh has 2,304 points. The directions' energies are summed on it by tetrahedra, which have no smearing but converge more slowly with the k-mesh. The density, the spin and orbital moments and the elements' shares have a Gaussian smearing of 0.1 eV. The PAW data and the cutoff, of 429 eV, are the defaults of the DFT code.", "The remaining notes are on the crystal's structure and ground state.", "Another structure of this formula, one from OQMD in space group P6_3/mmc, lies 45 meV per atom below the crystal.", "In its magnetic order, a distortion strains the crystal by up to 0.4%, which is averaged out in the structure that is given."]}, "run_times": {"this_property": ["r²SCAN single point (8 atoms, 288 k-points, spin-polarised): 10 s on 4 vCPUs (Intel Xeon).", "NumPy and SciPy, dipolar sum over the spin density: 2 s on 4 vCPUs (Intel Xeon).", "r²SCAN single point with force-theorem magnetic anisotropy, continued from the converged state (8 atoms, 288 k-points, 2,304-point k-mesh for the non-self-consistent bands, spin-polarised): 1.9 min on 4 vCPUs (Intel Xeon).", "Together these used 8.3 vCPU-minutes."]}}